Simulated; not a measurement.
{"material": "amorphous La₀.₇Ca₀.₃O₁.₃₅ on GaN", "family": "amorphous insulators on GaN and silicon carbide", "design": {"channel": "GaN", "host": "La", "guest": "Ca", "share": 0.3, "nitrogen": 0}, "what": "band alignment of amorphous La₀.₇Ca₀.₃O₁.₃₅ on GaN(0001)", "method": "The line-up is the mean of 10 stacks in r²SCAN, and the insulator's edges are the median of 6 vibrating cells in dielectric-dependent PBE0. All were quenched with the learned potential PET-MAD. The channel's edges are HSE06's, with spin–orbit coupling. The code is our DFT code, but for the channel's lattice and spin–orbit shift and the permittivity, which are VASP's. The interfaces are abrupt, with no interlayer. A stack has a gap if r²SCAN gives it over 0.3 eV at its one k-point. The others are averaged in, and the barriers are unsound if they are the majority. The optical permittivity is from r²SCAN in VASP.", "check_against_measurements": {"summary": "Barriers for holes were compared with 18 photoemission values from three groups, mostly of simple oxides on GaN. A change of insulator within one group's values was 0.63 eV off, against 1.03 eV for predicting no change, but among the metal oxides alone it was hardly better than predicting no change. Barriers for electrons failed the same check (1.6 eV off, no better than no change), and oxynitrides, the interface's own dipole and the other properties are unchecked.", "properties": {"barrier for holes": {"bar": "missed, with an error in a change of 0.63 eV, where 0.5 was allowed and predicting no change gives 1.03", "least_change_taken_as_resolved": "0.65 eV"}}, "failed": {"barrier for electrons": "an error in a change of 1.63 eV, against a bar of 0.50 and 1.60 for predicting no change"}}, "known_limit": "Against 12 measured cases on GaN and SiC, ten of this method's conduction edges were within about 0.8 eV, as often high as low. MgO's was about 3 eV too low, and that of an oxide of Al and Ti 1.5 eV too high. So a change in the barrier for electrons between insulators was no better than predicting none.", "caveats": ["By our own rule, a cell is partly crystallised if its cations' strongest Bragg peak is over half a perfect crystal's. Glassy ones have 0.15 to 0.4 of it, and some lie between.", "The hybrid's gaps of these glasses can miss those of real films by about 2 eV either way. Silica's is 9.9 eV against a measured 8.9 (Afanas'ev and Stesmans, 2000), and MgO's barriers on GaN are 2.3 eV for holes and 0.1 for electrons, against a measured 1.2 and 2.8 (Supardan and colleagues, 2019)."], "against_photoemission": "This very pair wasn't compared. In the check's La₂O₃ on GaN, the barrier for holes is 0.97 eV below one group's measured value. This design may miss by another amount.", "percent_of_stacks_with_a_gap": 100.0, "channel_gap_ev": 3.154, "values": {"electron_barrier_ev": 1.498, "hole_barrier_ev": 0.286, "insulator_gap_ev": 4.938, "density_g_cm3": 5.06, "optical_permittivity": 3.83}, "standard_errors_of_sampling": {"electron_barrier_ev": 0.143, "hole_barrier_ev": 0.102, "insulator_gap_ev": 0.11, "density_g_cm3": 0.063, "optical_permittivity": 0.035}, "partly_crystallised_but_counted_with_the_rest": {"stacks": "2 of 10", "cells_of_the_glass": "0 of 6"}, "definitions": "The barrier for holes is the channel's valence edge less the insulator's, and that for electrons is the insulator's conduction edge less the channel's. By our own rule, the glass's valence edge passes over one filled level for every 20 anions, which in oxides usually puts it 0.2 to 0.7 eV under the highest, and with nitrogen can put it further. Its conduction edge passes over up to as many empty levels that are spread over fewer than ten atoms.", "run_times": ["r²SCAN and HSE06 on the channel's crystal in our DFT code (4 atoms): 11 s on 16 vCPUs (Intel Xeon).", "melt, quench and vibrations of the glass with PET-MAD, 6 runs (94 atoms): 1,163 to 2,725 s each on 4 vCPUs (AMD EPYC, Intel Xeon).", "r²SCAN relaxation of the glass in our DFT code, 6 runs (94 atoms): 136 to 873 s each on 16 vCPUs (AMD EPYC, Intel Xeon).", "levels of the glass in our DFT code, once with HSE06 and twice with dielectric-dependent PBE0, 6 runs (94 atoms): 455 to 808 s each on 16 vCPUs (AMD EPYC, Intel Xeon).", "melt and quench of the insulator on the channel with PET-MAD, 10 runs (278 atoms): 1,250 to 2,015 s each on 16 vCPUs (AMD EPYC).", "r²SCAN relaxation of the stack in our DFT code, 10 runs (368 atoms): 431 to 1,624 s each on 16 vCPUs (AMD EPYC, Intel Xeon)."]}